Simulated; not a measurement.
{"formula": "Ta5Rh4Pd", "space_group": "P4/mmm", "property": "Bader charges", "method": {"name": "r²SCAN, with Bader's analysis of the density", "program": "our DFT code", "known_error": "In our tests on over 100 crystals, our DFT code's and VASP's mean charges of an element differed by 0.01 e in the median, and by about 0.3 e at most, in perchlorates, where our DFT code's match a calculation with all the electrons."}, "notes": ["Sites are numbered by element in the order of the structure's list, and are given only where an element's atoms differ by 0.05 e or more.", "A Bader charge is not an oxidation state: in a salt it's usually smaller, and in an alloy it also counts how the atoms share the space.", "Our own script averages the atoms' charges, and gives any maximum of the density on a bond between two like atoms of a non-metal or metalloid to those atoms.", "Electrons between the atoms, as in an electride, count as an atom's unless the density has a maximum there.", "The values leave out spin–orbit coupling."], "structure": {"cell": {"a": 2.844, "c": 19.42}, "sites": [["Ta", "1a", 0, 0, 0], ["Ta", "2g", 0, 0, 0.1977], ["Ta", "2g", 0, 0, 0.3949], ["Rh", "2h", 0.5, 0.5, 0.0984], ["Rh", "2h", 0.5, 0.5, 0.297], ["Pd", "1d", 0.5, 0.5, 0.5]], "relaxed_in": "r²SCAN", "starting_structure": "a calculated one from the Alexandria database"}, "values": {"mean_charges_e": {"Ta": 1.05, "Rh": -1.07, "Pd": -0.94}, "charges_of_unlike_sites_e": {"Ta1": 1.08, "Ta2": 1.07, "Ta3": 1.01}, "mean_basin_volumes_Å3": {"Ta": 14.0, "Rh": 17.3, "Pd": 17.9}}, "ground_state": {"method": "r²SCAN", "program": "our DFT code", "energy_above_hull_meV_per_atom": 42, "magnetic_order": "none"}, "run_times": {"this_property": ["Our DFT code, r²SCAN single point with Bader charges (10 atoms, 576 k-points): 35 s on 4 vCPUs (AMD EPYC)."]}}